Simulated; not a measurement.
{"formula": "V2O3", "space_group": "R-3c", "property": "the elastic constants, and the bulk, shear and Young's moduli", "method": {"name": "small strains, starting from the crystal as relaxed in rVV10", "program": "VASP 6.6.1", "run_in": "rVV10", "as_run": ["VASP strained the relaxed crystal, in rVV10."], "in_general": "The cell is strained slightly along each independent direction, its atoms are relaxed, and the elastic constants are read from the stresses, in the ground state's own method and magnetic order. The moduli are Hill's means for a dense polycrystal at 0 K. They say how a perfect crystal gives at first, and nothing of when it yields or breaks. Our DFT code, VASP or ABINIT gives the forces and stresses, and our own scripts fit the constants to them. Outside our DFT code they also relax the atoms, and they correct VASP's stress for its cutoff.", "caveats": ["The ground state's runs didn't search the filling of the open d or f shell, so a state of lower energy, perhaps with a gap, may have been missed."]}, "notes": ["VASP strained the relaxed crystal, in rVV10."], "values": {"bulk_modulus_in_GPa": 207, "shear_modulus_in_GPa": 94, "Young's_modulus_in_GPa": 244}, "structure": {"cell": {"a": 4.932, "c": 14.311}, "sites": [["V", "12c", 0, 0, 0.1565], ["O", "18e", 0.32, 0, 0.25]], "relaxed_in": "rVV10", "starting_structure": "a measured one from the Crystallography Open Database"}, "notes_on_the_results": {"notes": ["Elastic constants in GPa (atoms relaxed under strains of about 2%, x along a and y in the plane of a and b, averaged over magnetic domains): C₁₁ = 299, C₁₂ = 135, C₁₃ = 169, C₃₃ = 333, C₄₄ = 126, C₁₄ = −16.0.", "A polycrystal, by Hill's mean: bulk modulus 207 GPa, shear modulus 93.8 GPa, Young's modulus 244 GPa, Poisson's ratio 0.30."]}, "run_times": {"this_calculation": ["The learned potential PET-OMat, finite-difference Hessian to precondition DFT's relaxation, 9 runs (20 atoms): 8 to 12 s each on 4 vCPUs (AMD EPYC), summing to 95 s.", "VASP, rVV10 relaxation in a fixed cell for the elastic constants, 9 runs (20 atoms, 770 k-points, spin-polarised): from 47 min (2 steps) to 5.7 h (6 steps) on 32 vCPUs, summing to 26 h.", "Together these used 822 vCPU-hours."]}}